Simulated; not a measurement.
{"formula": "Ag6PbF12", "space_group": "R-3", "property": "band gap", "method": {"name": "HSE06, without phonons or spin–orbit coupling", "program": "dft", "known_error": "In our tests HSE06 and r²SCAN disagreed on which magnets are half-metals, as on Co₂MnSi and Co₂FeSi, and we have no test of one spin's gap against measurement."}, "notes": ["HSE06 exaggerates a metal's splitting of the spins, and can make a half-metal of one that really has no such gap, or no moments.", "The calculation keeps the crystal's symmetry, so it could miss a gap that needs orbitals or charges to order, or atoms to pair.", "The remaining notes are on the crystal's structure and ground state.", "Without a U, r²SCAN can turn an insulating oxide or halide with moments into a metal.", "r²SCAN can give a metal moments that are too large, or that the real one lacks, and can choose the wrong order."], "structure": {"cell": {"a": 10.215, "c": 9.687}, "sites": [["Ag", "18f", 0.0381, 0.2476, 0.6444], ["Pb", "3a", 0, 0, 0], ["F", "18f", 0.0166, 0.2309, 0.398], ["F", "18f", 0.0486, 0.189, 0.8793]], "relaxed_in": "r²SCAN", "starting_structure": "a calculated one from the Alexandria database"}, "values": {"band_gap_eV": 0.0, "gap_of_one_spin_eV": 2.15, "sizes_of_the_largest_moments_within_atomic_spheres_μB": {"Ag": 0.23}}, "ground_state": {"method": "r²SCAN", "program": "dft", "energy_above_hull_meV_per_atom": 20, "band_gap_eV": 0.0, "band_gap_with_spin_orbit_eV": 0.0, "magnetic_order": "ferromagnetic"}, "notes_on_the_results": {"notes": ["It is a half-metal in HSE06: the majority spin has a gap of 2.15 eV, with the Fermi level about 1.0 eV above the gap's lower edge.", "In r²SCAN it is a half-metal too.", "The remaining notes are on the crystal's structure and ground state.", "The ground state's Fermi level lies about 0.3 eV below a gap of about 0.3 eV, with 2 holes between them for every 19 atoms."]}, "run_times": {"this_property": ["HSE06 single point with band energies (19 atoms, 54 k-points, bands at 8 k-points, spin-polarised): 2.3 min on 16 vCPUs (Intel Xeon).", "PBEsol+U single point (19 atoms, 3×3×3 k-mesh, spin-polarised): 8 s on 4 vCPUs (Intel Xeon).", "HSE06 single point (19 atoms, 54 k-points, spin-polarised): 48 s on 16 vCPUs (Intel Xeon).", "Together these used 50 vCPU-minutes."]}}